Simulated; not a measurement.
{"formula": "TiNbTe4", "space_group": "P2/m", "property": "one free layer's structure and bands, and the energy to peel it off the crystal", "method": {"name": "r²SCAN+rVV10", "program": "dft", "known_error": "In our tests its exfoliation energies lay within the wide scatter of measurements for three crystals and 35% under the one measurement for a fourth, and of gapless layers only graphene has been compared, whose work function it put 0.3 eV too low."}, "notes": ["The layer's values leave out spin–orbit coupling.", "The shortest contact between the crystal's layers is Te–Te.", "The layer was relaxed with about 14 Å of vacuum between its images, keeping its symmetry, and wasn't tested for distortions or unstable vibrations. Its cell is converged to about 0.3% by its stress, with any steps made between relaxations in fixed cells.", "The space group and the ground state are the bulk crystal's, as are the sizes of the errors in the later notes, though their warnings about the method hold for the layer too."], "caution": "Some of these results are doubtful; see the notes after them.", "structure": {"free_layer": {"layer_group_in_its_standard_setting": "p2/m11", "cell": {"a": 3.721, "b": 6.447, "gamma": 90.0}, "columns": ["element", "x", "y", "height_Å"], "atoms": [["Ti", 0.0, 0.0, 0.0], ["Nb", 0.5, 0.5, 0.0], ["Te", 0.0, 0.3287, -1.78], ["Te", 0.5, 0.8373, -1.757], ["Te", 0.5, 0.1627, 1.757], ["Te", 0.0, 0.6713, 1.78]], "relaxed_in": "r²SCAN+rVV10"}, "bulk_crystal": {"cell": {"a": 6.447, "b": 3.721, "c": 7.304, "beta": 107.11}, "sites": [["Ti", "1a", 0, 0, 0], ["Nb", "1e", 0.5, 0.5, 0], ["Te", "2m", 0.2442, 0, 0.7453], ["Te", "2n", 0.2468, 0.5, 0.252]], "relaxed_in": "r²SCAN+rVV10", "starting_structure": "a calculated one from the Alexandria database"}}, "values": {"exfoliation_energy_meV_per_Å2": 21.7, "exfoliation_energy_meV_per_atom": 87, "exfoliation_energy_from_a_better_stacking_meV_per_Å2": 23.7, "layer_band_gap_eV": 0.0, "layer_states_at_fermi_level_per_eV_per_atom": 0.56, "layer_work_function_eV": 4.75, "layer_magnetic_order": "none", "layer_thickness_between_outermost_nuclei_Å": 3.56, "layer_strain_when_freed_percent": 0.0, "layer_spacing_in_the_crystal_Å": 6.98, "shortest_contact_between_layers_Å": 4.01}, "ground_state": {"method": "r²SCAN+rVV10", "program": "dft", "energy_above_hull_meV_per_atom": 35, "magnetic_order": "none"}, "notes_on_the_results": {"notes": ["By an estimate from runs of rigid layers, the crystal would gain 2.0 meV/Å² by sliding its layers to another stacking.", "The remaining notes are on the crystal's structure and ground state.", "Another structure of this formula, one built by analogy in space group C2/m, lies 8 meV per atom below the crystal."]}, "run_times": {"this_property": ["r²SCAN+rVV10 single point, 10 runs (6 atoms): from 11 s to 41 s (both of those: 1,350 k-points) on 16 vCPUs, summing to 3.5 min.", "r²SCAN+rVV10 single point, 2 runs (6 atoms, 135 k-points, cell with vacuum): 20 to 22 s each on 4 vCPUs (AMD EPYC).", "r²SCAN+rVV10 relaxation in a fixed cell, 3 runs (6 atoms, 135 k-points, cell with vacuum, 4 steps): 9 to 11 s each on 16 vCPUs (AMD EPYC), summing to 30 s.", "r²SCAN+rVV10 single point with band energies (6 atoms, 135 k-points, bands at 176 k-points, cell with vacuum): 12 s on 16 vCPUs (AMD EPYC).", "Together these used 70 vCPU-minutes."]}}